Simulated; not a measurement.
{"title": "A matched pair for the selective deposition of HfO₂: HfCp(OMe)₃, with no inhibitor, on W(110) and on SiO₂", "precursor": "HfCp(OMe)₃ [(cyclopentadienyl)trimethoxohafnium]", "series": ["Selective deposition: HfCp(OMe)₃ [(cyclopentadienyl)trimethoxohafnium], with no inhibitor, on two surfaces. The first is each member in turn, and the second is amorphous SiO₂ with 4.1 OH per nm²", "Selective deposition: each precursor, with no inhibitor, on two surfaces. The first is bare W(110), and the second is amorphous SiO₂ with 4.1 OH per nm²"], "method": "Plane-wave PAW DFT, on periodic slabs. Learned potentials quenched any glass and proposed the poses and paths, and r²SCAN+rVV10 refined the lowest, so it gives the structures, bond lengths and charges. The other functionals' energies are single points on those structures, with hybrids only where the slab has a gap. A lower pose or path may exist, and only a few sorts of first reaction were searched.", "known_errors": "Such calculations failed our test of whether they predict a measured selectivity. A kinetic rule, which we fixed beforehand, turned their energies into a call of growth on one surface, on the other, or with no selectivity. It was right for 22 of 50 published cases (44%), where always saying “no selectivity” is right for 25. Of the 25 selective cases it got 6 and had 3 backwards, and it called 9 of the other 25 selective. Where all the functionals agreed it was right for 19 of 38. On 24 further cases it got 11, as does that same guess. This tests the slabs, the energies and that rule together, and says nothing of any one energy's accuracy. The simpler comparisons of rates that are given here weren't tested themselves, and neither they nor the methods' agreement should be read as a forecast of whether or where a film grows. Each surface is one small, ideal patch, which is taken to stay as it is. A rate is that of the most reactive site that was found, however scarce, so a face with few such sites can seem as reactive as one with many. Steps, grain boundaries, dirt, later reactions, the precursor's decomposition in the gas and the growth of nuclei are left out, so a ratio of first steps' rates isn't a film's selectivity. This method's transition states missed our check against measurements: r²SCAN+rVV10 put 18 of 19, mostly of small molecules on silicon and metals, lower against the gas than experiments do, and was off by 0.38 eV on average (76% of their mean size, or 3.7 decades in a rate at 250 °C), and rev-vdW-DF2 by 0.30 eV (59%). A second check judged r²SCAN+rVV10's mean errors by pass marks that we fixed beforehand. Its measurements are mostly of small molecules, and its desorptions mostly of weakly bound ones, near 200 K. The 55 free-energy barriers to desorption from metals were 22% off, mostly too high, which passes, but is no better than guessing one value for all (rev-vdW-DF2 was 30% off, mostly too low, and misses). Without Au and Ag r²SCAN+rVV10's error is 32%, which would miss. The 31 on bare oxides and graphite were 18% off, which passes (rev-vdW-DF2 was 29% off, and misses). The 20 prefactors of desorption were 1.5 decades off, mostly too high, which only just passes, but is no better than guessing one value for all. The 16 free-energy barriers to a first reaction on metals were 26% off, mostly too low, which misses (rev-vdW-DF2 was 26% off, mostly too low, and misses). The 14 free-energy barriers to a layer's decomposition on metals were 51% off, mostly too high, which misses, and is no better than guessing one value for all (rev-vdW-DF2 was 50% off, and misses). The worst was four times too high, in a perfect layer that left its fragments no free site, and 3 more layers gave no value. The 10 chances that a precursor reacts at a collision were 4.2 decades off, too high in 8, which misses, and is no better than guessing one value for all (rev-vdW-DF2 was 4.0 decades off, too high in 8, and misses). About half of those references are our estimates from the dose that saturates a face, whereas the calculation is for its best site. The 12 chances that H₂ or CH₄ reacts at a collision with a metal were 1.6 decades off, too high in 12, which passes (rev-vdW-DF2 was 1.0 decades off, too high in 10, and passes). The 43 full layers' densities were 27% off, which misses. On metals the outcome was right for 42 of 43 molecules that react on heating, and 18 of 27 that leave whole, which misses. Another 5 of its slowest cases hadn't ended. No rate was checked for a precursor of Mo, Ru or Hf, on a native oxide, or for any precursor on a layer. The SiO₂ slab isn't in its lowest form. The values here count from the slab as it was prepared, unless they say otherwise.", "definitions": "Energies are electronic ones, in eV, with no zero-point term. A binding energy, a top and a reaction energy count from the surface and the molecule apart, and are negative where they lie lower. A reaction's top is its highest saddle, or what stands in for one, and its products may lie higher still. Its barrier is that top above the whole molecule's bound state, as it's given. No barrier was searched between that state and the gas or a path's start, so the desorption barrier is taken as the binding's size. A reaction's values are those of the site where its path was followed, and its product may lie lower at another. A table of the fastest reaction's rates takes each method's own fastest at each temperature. A star marks what is bound to the surface, and ·H a molecule or ligand that has taken up a hydrogen.", "rates": {"about": "Rates are by transition-state theory, from each named method's energies on r²SCAN+rVV10's structures, with a value for each temperature. The spread is the range of the methods' logarithms. rev-vdW-DF2 and optB88-vdW are close kin, so their agreement shows little. Gases are ideal, with their translation, rigid rotation, symmetry number and spin. Calculated vibrations are r²SCAN+rVV10's harmonic ones, of the whole molecule and of the surface's light atoms that it engages. A small imaginary one counts as real, and any under 50 cm⁻¹ is raised to that. Estimated vibrations come from a rule of ours, which turns a gas's rigid motions into soft vibrations and is fitted to calculated ones, so their prefactors are only typical ones. On 919 calculated states, most of them outside that fit, it misses the free energy's thermal part by 12% on average (about 13-fold in a rate at 280 °C), and by far more with bulky ligands, so it's shifted to match a like calculated state where there is one. Every site is taken to cover 0.2 nm², to match the calculated one, to ignore its neighbours and to trap each molecule that strikes it while it's empty. Desorption follows from that by detailed balance. “At once” marks a constant over kT/h, about 10¹³ s⁻¹, where this theory fails and no spread is given. A reaction's rate is how fast an unreacted site is converted for good, if that were its only reaction. A product can fall back until its by-product leaves, or until a further step uses it up, which is assumed to take a second. Only the time that a site spends unreacted is counted, so a rate can exceed that step's. An H atom that splits off an arriving molecule on a metal is assumed not to return. The rate includes the wait for a molecule, so it can't exceed the collisions, and methods that all reach that limit may still differ on the barrier. Tunnelling, other conformers and a weakly bound molecule's free gliding are left out, so the spread isn't the whole error. These are single steps on an ideal face, and not rates of growth.", "celsius": [150, 250, 350], "pressures_Pa": {"precursor": 10}}, "surfaces": {"W(110)": {"is": "bare W(110)", "work_function_eV": {"r²SCAN+rVV10": 4.99}}, "SiO₂": {"is": "amorphous SiO₂ with 4.1 OH per nm²", "note": "This is one patch of 1.5 nm² of one glass, whose sites differ from each other and from other patches'. It has strained small rings, and hollows about 5 Å deep.", "slab's_band_edges_from_the_vacuum_eV": {"r²SCAN+rVV10": {"highest_filled": -8.15, "lowest_empty": -1.93}, "HSE06-D3(BJ)": {"highest_filled": -9.09, "lowest_empty": -1.75}}}}, "precursor_on_the_clean_surfaces": {"W(110)": {"cell": "1.13 nm², 64 atoms before the gas, 3×3 k-points and 540 eV", "whole_molecule": {"held_by": "4 bonds between its Hf and the face's W and 3 bonds between its O and the face's W", "shortest_distances_Å": {"its Hf to the face's W": 2.79, "its O to the face's W": 2.05}, "its_most_stretched_bond": "Hf–O, by 14%", "bader_charge_of_the_bound_molecule_e": -0.52, "binding_energy_eV": {"r²SCAN+rVV10": -3.86, "rev-vdW-DF2": -3.3, "optB88-vdW": -3.37, "spread": "0.56 eV (15%)"}, "vibrations": "calculated", "desorption": {"log10_prefactor_per_second_at_250_C": 23.2, "log10_rate_constant_per_second": {"r²SCAN+rVV10": [-21.8, -13.2, -7.4], "rev-vdW-DF2": [-15.2, -7.9, -2.9], "optB88-vdW": [-16.0, -8.5, -3.5], "spread": [6.6, 5.3, 4.5]}}}, "fastest_reaction_by_r²SCAN+rVV10_at_250_C": {"equation": "HfCp(OMe)₃ → HfC₈H₁₂O₃* + H* + H*, in which further bonds part too", "sort": "scission of one of its C–H bonds", "lengths_at_its_top_Å": {"C–H, parting": 1.32}, "bader_charge_of_the_gas's_atoms_at_its_end_e": -2.83, "barrier_eV": {"r²SCAN+rVV10": 0.56, "rev-vdW-DF2": 0.63, "optB88-vdW": 0.94, "spread": "0.38 eV (68%)"}, "top_eV": {"r²SCAN+rVV10": -3.29, "rev-vdW-DF2": -2.67, "optB88-vdW": -2.44, "spread": "0.85 eV (26%)"}, "reaction_energy_eV": {"r²SCAN+rVV10": -6.22, "rev-vdW-DF2": -5.36, "optB88-vdW": -5.14, "spread": "1.08 eV (17%)"}, "vibrations": "calculated and estimated", "log10_prefactor_per_second_at_250_C": 11.9, "notes_on_the_results": {"doubts": ["Bonds other than its own changed too, and the energies include that."]}}, "log10_rate_of_the_fastest_reaction_per_site_per_second": {"r²SCAN+rVV10": [4.1, 4.1, 4.1], "rev-vdW-DF2": [4.1, 4.1, 4.1], "optB88-vdW": [3.8, 4.1, 4.1], "spread": [0.3, 0.0, 0.0]}, "other_reactions": [{"equation": "HfCp(OMe)₃ → Hf(C₅H₅)(OMe)₂* + OMe*", "r²SCAN+rVV10": {"top_eV": -3.31, "reaction_energy_eV": -4.01}, "notes_on_the_results": {"doubts": ["At 250 °C its product mostly falls back."]}}, {"equation": "HfCp(OMe)₃ → Hf(OMe)₃* + C₅H₅*", "doubts": ["Some of these results are doubtful; see the notes after them."], "r²SCAN+rVV10": {"top_eV": -2.48, "reaction_energy_eV": -4.22}, "notes_on_the_results": {"doubts": ["Its reaction energy is that of a lower form of the product, to which no way was calculated."]}}]}, "SiO₂": {"cell": "1.45 nm², 101 atoms before the gas, 1×1 k-points and 540 eV", "whole_molecule": {"held_by": "2 hydrogen bonds between its O and the face's H", "shortest_distances_Å": {"its O to the face's H": 1.59}, "its_most_stretched_bond": "Hf–O, by 3%", "bader_charge_of_the_bound_molecule_e": 0.09, "binding_energy_eV": {"r²SCAN+rVV10": -1.45, "rev-vdW-DF2": -1.36, "optB88-vdW": -1.67, "HSE06-D3(BJ)": -1.58, "ωB97M-V": -1.44, "spread": "0.31 eV (21%)"}, "vibrations": "calculated", "desorption": {"log10_prefactor_per_second_at_250_C": 22.1, "log10_rate_constant_per_second": {"r²SCAN+rVV10": [6.0, 9.1, 11.1], "rev-vdW-DF2": [7.1, 10.0, 11.9], "optB88-vdW": [3.4, 7.0, 9.4], "HSE06-D3(BJ)": [4.4, 7.8, 10.1], "ωB97M-V": [6.1, 9.2, 11.2], "spread": [3.7, 3.0, 2.5]}}}, "fastest_reaction_by_r²SCAN+rVV10_at_250_C": {"equation": "O–H* + HfCp(OMe)₃ → O–Hf(C₅H₅)(OMe)₂* + MeOH", "sort": "exchange of its OMe with the face's O–H", "lengths_at_its_top_Å": {"O–H, parting": 1.1, "H–O, forming": 1.33, "Hf–O, forming": 2.29}, "barrier_eV": {"r²SCAN+rVV10": 0.31, "rev-vdW-DF2": 0.36, "optB88-vdW": 0.4, "HSE06-D3(BJ)": 0.41, "ωB97M-V": 0.37, "spread": "0.10 eV (32%)"}, "top_eV": {"r²SCAN+rVV10": -1.14, "rev-vdW-DF2": -1.0, "optB88-vdW": -1.27, "HSE06-D3(BJ)": -1.17, "ωB97M-V": -1.08, "spread": "0.27 eV (24%)"}, "reaction_energy_with_the_by_product_in_the_gas_eV": {"r²SCAN+rVV10": -1.13, "rev-vdW-DF2": -1.07, "optB88-vdW": -1.27, "HSE06-D3(BJ)": -1.31, "ωB97M-V": -1.18, "spread": "0.24 eV (21%)"}, "desorption_barrier_of_the_by_product_eV": {"r²SCAN+rVV10": 0.64, "rev-vdW-DF2": 0.51, "optB88-vdW": 0.62, "HSE06-D3(BJ)": 0.51, "ωB97M-V": 0.64, "spread": "0.13 eV (20%)"}, "vibrations": "calculated", "log10_prefactor_per_second_at_250_C": 12.6}, "log10_rate_of_the_fastest_reaction_per_site_per_second": {"r²SCAN+rVV10": [4.1, 4.1, 3.5], "rev-vdW-DF2": [4.1, 3.8, 2.5], "optB88-vdW": [4.1, 4.1, 4.0], "HSE06-D3(BJ)": [4.1, 4.1, 3.7], "ωB97M-V": [4.1, 4.0, 3.1], "spread": [0.0, 0.3, 1.5]}, "other_reactions": [{"equation": "O–H* + HfCp(OMe)₃ → O–Hf(OMe)₃* + CpH", "r²SCAN+rVV10": {"top_eV": -0.41, "reaction_energy_with_the_by_product_in_the_gas_eV": -0.88}}]}}, "comparison": {"about": "These are calculated steps on ideal slabs, and no forecast of whether or where a film grows, even where the methods agree. A rule that we built on such steps called 22 of 50 published cases of selective deposition rightly (44%), where always saying “no selectivity” gets 25. What follows comes from the same states as the rates above. The precursor's uptake is how often an empty site gains it for at least a second. Where the bound molecule stays that long, every collision is assumed to count, less any that a calculated saddle before that state turns back. Otherwise it's the collisions times the chance of its likeliest reaction that leaves its central atom there. It has a range where a product can fall back or carry that atom off, or where the whole molecule, if it ignored its neighbours, would fill most sites but leaves within a second, as the further step that uses that state up takes a second or no time. Where r²SCAN+rVV10 has a by-product leave within that second, its calculated exit is the further step, and gives no range.", "log10_of_the_precursor's_uptake_on_W(110)_over_that_on_SiO₂": {"r²SCAN+rVV10": [0.0, 0.0, 0.6], "rev-vdW-DF2": [0.0, 0.3, 1.6], "optB88-vdW": [0.0, 0.0, 0.1], "spread": [0.0, 0.3, 1.5]}, "at_250_C": "By r²SCAN+rVV10, on W(110) the precursor binds by 3.9 eV and stays, and is assumed to be taken up at every collision, which is an upper limit, as any barrier on its way in is left out. On SiO₂ the precursor is taken up by reacting (O–H* + HfCp(OMe)₃ → O–Hf(C₅H₅)(OMe)₂* + MeOH), at about 10^4 s⁻¹. Its calculated uptake is within tenfold on the two by all 3 methods. It's over 1 s⁻¹ on both by all 3 methods."}, "run_times": {"about": "Measured hours of all the calculations that this pair draws on, most of which other records share. A card is a GPU.", "programs": ["dft", "dft", "PET-MAD-S 1.6.0", "simple-dftd3 1.7"], "r²SCAN+rVV10": {"core_hours": 594.88, "card_hours": 0.21}, "rev-vdW-DF2": {"core_hours": 38.16}, "optB88-vdW": {"core_hours": 73.27}, "HSE06-D3(BJ)": {"core_hours": 0.19, "card_hours": 0.06}, "ωB97M-V": {"core_hours": 0.8, "card_hours": 0.14}, "searches, and other runs": {"core_hours": 201.7, "card_hours": 0.08}}}